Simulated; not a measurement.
{"material": "amorphous Sb₃₄Se₃₇S₂₉", "nominal_atomic_percent": {"S": 29.0, "Sb": 34.0, "Se": 37.0}, "how_its_cells_were_made": "A learned potential (a NEP) cooled 6 melts of about 100 atoms (starting temperature 1200 K) at 0.7 to 2.1 K/ps, under 0.3 GPa, and another, PET-MAD, annealed them. VASP, in r²SCAN+rVV10 without spin, then relaxed each glass's atoms and volume at 0 K. The melts were cooled under a load, which was chosen to bring six trial glasses near their measured densities. So fast a quench leaves more disorder than a real glass has, and the composition may really crystallise or unmix.", "cell": "Number 2 of 6. One cell's values scatter about the glass's.", "atoms_in_the_cell": {"S": 29, "Sb": 34, "Se": 37}, "structure": {"method": "A learned potential's quench, last relaxed in r²SCAN+rVV10 by our DFT code.", "cubic_cell_side_angstrom": 14.187, "positions_angstrom": {"S": [[0.35, 7.33, 13.63], [6.8, 5.6, 6.27], [2.04, 4.71, 3.05], [13.81, 3.26, 0.28], [4.76, 12.25, 13.15], [7.57, 3.0, 4.01], [4.34, 3.64, 5.56], [7.85, 10.73, 11.92], [9.0, 12.92, 9.3], [0.9, 8.15, 9.81], [10.12, 13.39, 7.72], [12.51, 6.51, 7.85], [8.08, 13.42, 4.59], [0.68, 3.74, 7.33], [6.05, 3.32, 11.44], [9.29, 7.94, 7.96], [8.08, 0.91, 1.36], [3.12, 0.74, 6.76], [1.77, 11.57, 7.1], [1.16, 7.43, 6.19], [3.55, 12.63, 3.93], [12.19, 12.56, 5.43], [12.0, 7.71, 11.38], [0.46, 11.16, 0.5], [2.67, 9.63, 12.34], [12.04, 13.87, 1.79], [10.1, 8.42, 11.51], [12.65, 1.32, 11.5], [8.84, 6.9, 1.8]], "Sb": [[4.33, 11.77, 10.8], [5.59, 0.39, 12.81], [12.85, 1.96, 2.33], [6.86, 11.82, 2.56], [9.9, 1.32, 13.92], [0.79, 6.19, 8.28], [12.52, 13.26, 10.38], [2.14, 13.52, 8.59], [4.53, 10.61, 5.89], [3.96, 7.54, 13.97], [8.97, 9.05, 0.46], [5.94, 0.04, 5.59], [3.54, 6.85, 5.91], [13.8, 2.41, 9.61], [8.43, 7.37, 5.66], [12.34, 6.66, 0.47], [10.79, 11.11, 6.84], [12.61, 4.01, 6.3], [1.15, 12.61, 4.92], [13.8, 13.36, 14.12], [0.23, 10.06, 12.46], [11.63, 5.59, 10.01], [6.23, 5.61, 10.6], [12.26, 10.87, 3.58], [9.24, 1.31, 3.48], [5.96, 7.95, 3.14], [8.49, 3.83, 6.14], [8.34, 2.62, 10.64], [7.44, 5.3, 0.5], [3.6, 13.85, 1.78], [9.98, 10.75, 10.5], [2.61, 2.55, 4.23], [4.4, 2.56, 7.79], [3.24, 7.8, 10.42]], "Se": [[9.62, 3.64, 12.66], [4.97, 8.56, 7.41], [5.34, 14.15, 10.27], [3.24, 5.82, 12.17], [1.73, 7.6, 1.19], [3.27, 5.58, 8.72], [10.18, 5.62, 5.03], [3.49, 8.51, 3.74], [12.17, 10.43, 8.91], [11.45, 2.82, 8.36], [8.14, 0.08, 12.31], [1.73, 3.09, 0.01], [13.95, 0.28, 7.96], [11.67, 9.1, 0.83], [6.03, 9.59, 1.13], [13.17, 1.64, 4.87], [8.4, 4.95, 9.34], [0.61, 10.3, 3.92], [11.28, 12.05, 12.45], [9.28, 11.19, 2.0], [11.28, 9.07, 5.24], [13.16, 6.87, 2.96], [14.03, 4.78, 3.58], [6.86, 1.6, 7.52], [6.87, 10.26, 4.65], [5.81, 12.34, 7.42], [6.28, 9.91, 10.65], [1.06, 0.16, 1.99], [8.48, 9.96, 8.11], [2.0, 1.28, 12.6], [5.02, 5.74, 1.56], [2.21, 2.21, 10.49], [10.78, 3.32, 1.86], [4.44, 1.99, 2.43], [7.14, 6.93, 12.71], [0.69, 12.45, 11.17], [13.99, 4.84, 10.79]]}}, "density": {"method": "The volume that VASP's r²SCAN+rVV10 gave after the learned potential's quench.", "known_error": "It was about 4% under the measured density in 32 chalcogenide glasses and films.", "g_per_cm3": 4.65}, "thermal_conductivity": {"method": "Calculated by the harmonic theory of Allen and Feldman, in r²SCAN+rVV10 without spin, by our plane-wave PAW DFT code. That relaxed the cell's atoms again at its volume, to 0.003 eV/Å, and found its force constants by perturbation theory, at 300 eV and Γ. They were interpolated to 4×4×4 wavevectors. The long-ranged forces of the Born charges are left out in this cell, where the filled and empty levels at that k-point, which may be a defect's, lie within 0.5 eV, and the levels there are smeared by 0.05 eV. A mode's diffusivity sums its couplings to the others by the heat flux, and we gave that sum's delta function a Gaussian's standard deviation of 0.4 meV, which is four spacings of the lower half of the modes. The modes have Bose–Einstein statistics, and the structure is frozen at every temperature. Anharmonicity, the long free paths of sound waves, any electrons' heat and a film's interfaces are left out.", "known_error": "It usually reads low, and it failed its check on changes. For about 35 chalcogenide glasses and films at room temperature, it gave a median of about 0.75 of the measured value, and 0.6 to 1.15 for eight in ten. Most bulk selenides read about 0.7, as did Ge₂Sb₂Te₅, the best-measured film, while one laboratory's films and two Te-rich glasses mostly read high. It followed the changes among bulk Ge–Ga–Se glasses, but among like tellurides it did worse than assuming none. Other temperatures are unchecked, and many such glasses soften or crystallise below 600 K.", "at_300_k_w_per_m_k": 0.16, "along_x_y_and_z_at_300_k_w_per_m_k": [0.148, 0.166, 0.166], "by_temperature_w_per_m_k": {"100 K": 0.143, "150 K": 0.153, "200 K": 0.157, "250 K": 0.159, "300 K": 0.16, "400 K": 0.161, "500 K": 0.162, "600 K": 0.162}}, "notes_on_the_results": {"remarks": ["1 of the 6 melts showed Bragg peaks at first, and ended amorphous only when cooled again, faster."]}, "run_times": ["r²SCAN+rVV10 relaxation, perturbation theory and Allen–Feldman sums in our DFT code (100 atoms): 758 s on 16 vCPUs (AMD EPYC)."]}